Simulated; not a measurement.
{"material": "amorphous Al₅₂Nb₂₅Ta₂₃ oxide", "family": "amorphous high-κ oxides", "design": {"base": "Al", "second": "Nb", "second_percent": 25, "third": "Ta", "third_percent": 23, "fourth": null, "fourth_percent": 0, "nitrogen": 0}, "nominal_atomic_percent": {"Al": 17.45, "Nb": 8.39, "O": 66.44, "Ta": 7.72}, "method": "One cell of this glass, which learned potentials quenched from the melt and DFT then relaxed. One cell's values scatter about the glass's. Springs kept the hot anions from pairing. So fast a quench leaves more disorder than a real glass has, and the composition may really crystallise or unmix. VASP then calculated the cells in r²SCAN+rVV10 at one k-point, without spin. A cell counts as relaxed if no force is over 0.15 eV/Å. A learned potential proposes how the ions follow a strain or a field, and directions in which it slides are pinned. That can leave one cell's modulus a fifth too high. The moduli are Voigt's averages, an upper bound. Neighbours are counted within 1.32 times the cation's usual distance to its three nearest anions, and their means are over the cations. The mean bond length averages each kind of bond's median. The formation energy is from the elements' crystals and molecules, whose runs had their own cutoff and k-meshes, with no correction. The electrons' responses are plain r²SCAN's. The spectrum is of independent electrons on a finer mesh, with the empty bands raised by HSE06's shift. Tauc's line is fitted where α is 30,000 to 200,000 per cm, and no gap is given where it ends well below the cells' lowest transitions. The index is at 633 nm, from ε∞ in a finite field, with that spectrum's dispersion.", "check_against_measurements": {"summary": "Against measurements on dense films and bulk glasses of oxides and oxynitrides, this method's mean error, and its root-mean-square error in a change, were: density 1% low and 5% (45 cases); Young's modulus 18% low and 21% (29 cases); index 1% high and 3% (34 cases); dielectric constant κ 3% low and 37% (76 cases); Tauc gap 13% low and 23% (31 cases, and 1 with no value). Over amorphous materials of all sorts, they were 1% high and 2% for 50 bond lengths, and 1% high and 13% for 53 coordination numbers. No formation energy or thermal conductivity was compared.", "properties": {"density": {"bar": "met", "least_change_taken_as_resolved": "12%"}, "Young's modulus": {"bar": "missed, with an error in a change of 21% (23% among films), against a bar of 11% and 64% for predicting no change", "least_change_taken_as_resolved": "26%"}, "refractive index": {"bar": "missed, with an error in a change of 4.1% among films, against a bar of 3.5% and 19% for predicting no change", "least_change_taken_as_resolved": "7%"}, "dielectric constant κ": {"bar": "missed, with an error in a change of 37% (45% among films), against a bar of 15% and 90% for predicting no change", "least_change_taken_as_resolved": "57%"}, "Tauc gap": {"bar": "missed, with an error in a change of 23%, against a bar of 9% and 39% for predicting no change", "least_change_taken_as_resolved": "26%"}, "mean bond length": {"bar": "missed, with an error in a change of 2.7% among films, against a bar of 2% and 22% for predicting no change", "least_change_taken_as_resolved": "4%"}, "mean coordination number": {"bar": "missed, with an error in a change of 13% (15% among films), against a bar of 10% and 69% for predicting no change", "least_change_taken_as_resolved": "17%"}}}, "atoms_in_the_cell": {"Al": 18, "Nb": 9, "O": 67, "Ta": 7}, "density_g_per_cm3": 4.893, "youngs_modulus_gpa": 117.054, "mean_coordination": 5.176, "mean_bond_length_angstrom": 1.897, "formation_energy_ev_per_atom": -3.047, "static_dielectric_constant": 19.179, "refractive_index": 1.963, "tauc_gap_ev": 4.045, "bulk_modulus_gpa": 99.742, "shear_modulus_gpa": 44.869, "electronic_dielectric_constant": 3.708, "hse06_gap_between_levels_at_gamma_ev": 4.307, "failures": [], "structure_from_the_learned_potential": {"cubic_cell_side_angstrom": 10.773, "positions_angstrom": {"Al": [[9.197, 8.509, 0.609], [0.004, 6.988, 9.673], [2.04, 2.115, 4.292], [9.658, 2.517, 2.825], [4.269, 6.71, 2.646], [8.18, 6.139, 10.717], [0.969, 7.553, 4.533], [9.092, 1.017, 10.669], [0.409, 4.366, 4.332], [7.133, 7.908, 2.792], [6.04, 9.703, 5.411], [6.196, 0.474, 10.387], [6.257, 5.603, 8.021], [5.298, 9.751, 1.808], [8.604, 10.262, 2.586], [8.815, 8.466, 4.913], [7.321, 3.595, 9.734], [1.592, 7.994, 1.486]], "Nb": [[2.892, 10.017, 4.251], [9.362, 6.221, 6.687], [5.302, 2.168, 5.249], [6.771, 4.366, 2.522], [10.262, 0.813, 5.342], [3.238, 10.41, 10.322], [0.092, 3.987, 0.573], [8.563, 3.236, 6.514], [4.191, 2.178, 1.707]], "O": [[8.142, 3.356, 3.183], [10.086, 7.2, 5.068], [9.014, 8.611, 3.095], [7.466, 1.835, 10.392], [2.487, 2.371, 8.028], [2.679, 2.518, 2.699], [4.881, 2.071, 7.045], [7.006, 6.018, 3.253], [2.864, 1.073, 0.567], [3.258, 4.48, 9.199], [4.775, 1.114, 9.473], [7.051, 8.462, 4.641], [9.735, 9.868, 5.33], [10.3, 5.965, 8.17], [9.843, 2.272, 1.027], [7.353, 10.082, 9.692], [9.193, 10.283, 0.894], [5.525, 0.846, 1.318], [7.477, 5.389, 9.35], [3.894, 6.539, 4.329], [1.604, 8.536, 3.193], [2.102, 6.025, 6.929], [2.073, 10.764, 8.815], [8.931, 7.746, 9.727], [5.822, 3.851, 8.701], [7.676, 5.391, 6.822], [0.689, 0.196, 6.884], [4.358, 3.323, 0.228], [6.967, 9.776, 2.306], [0.422, 3.147, 9.668], [8.601, 1.393, 5.98], [2.837, 6.731, 1.562], [1.712, 8.718, 5.697], [6.912, 3.204, 5.66], [4.428, 3.944, 5.132], [4.283, 9.423, 5.296], [0.059, 7.813, 0.644], [3.177, 8.444, 8.163], [10.575, 4.19, 2.556], [1.851, 4.373, 0.839], [9.918, 5.499, 10.729], [2.28, 9.172, 0.413], [6.29, 7.411, 8.364], [7.896, 7.384, 1.167], [1.949, 3.707, 5.113], [3.773, 10.216, 2.666], [5.454, 2.909, 3.028], [8.387, 3.165, 8.305], [9.81, 4.597, 5.571], [4.976, 9.702, 0.0], [10.164, 0.764, 9.335], [1.782, 6.455, 9.758], [0.077, 2.502, 4.22], [4.808, 5.24, 1.78], [4.428, 6.502, 9.986], [8.649, 8.027, 6.871], [10.586, 2.464, 6.88], [5.335, 8.021, 2.354], [9.306, 0.837, 3.387], [3.533, 1.213, 4.805], [4.58, 5.745, 7.171], [6.135, 0.578, 4.772], [0.371, 8.39, 8.469], [7.453, 4.453, 0.747], [1.315, 0.421, 4.331], [6.66, 9.805, 7.038], [1.412, 5.877, 4.348]], "Ta": [[3.197, 6.516, 8.425], [7.474, 8.763, 8.322], [0.691, 1.727, 8.357], [3.501, 5.248, 0.286], [3.177, 5.267, 5.468], [4.21, 2.767, 8.71], [1.566, 9.316, 7.535]]}}, "structure_relaxed_by_dft": {"cubic_cell_side_angstrom": 10.75, "positions_angstrom": {"Al": [[9.175, 8.482, 0.645], [10.735, 6.964, 9.662], [2.014, 2.12, 4.303], [9.638, 2.526, 2.82], [4.252, 6.692, 2.654], [8.14, 6.112, 10.724], [0.989, 7.561, 4.512], [9.053, 0.989, 10.642], [0.416, 4.37, 4.321], [7.093, 7.881, 2.794], [6.034, 9.684, 5.416], [6.197, 0.485, 10.319], [6.256, 5.594, 8.015], [5.305, 9.744, 1.778], [8.589, 10.237, 2.604], [8.794, 8.428, 4.895], [7.308, 3.59, 9.717], [1.607, 7.963, 1.474]], "Nb": [[2.907, 10.035, 4.233], [9.363, 6.208, 6.687], [5.316, 2.211, 5.15], [6.726, 4.35, 2.541], [10.212, 0.813, 5.335], [3.281, 10.282, 10.188], [0.076, 3.966, 0.562], [8.544, 3.247, 6.494], [4.132, 2.06, 1.685]], "O": [[8.123, 3.36, 3.188], [10.089, 7.198, 5.067], [9.004, 8.572, 3.079], [7.456, 1.853, 10.358], [2.455, 2.376, 8.012], [2.634, 2.448, 2.683], [4.832, 2.161, 6.964], [6.961, 6.01, 3.263], [2.914, 0.987, 0.471], [3.248, 4.47, 9.184], [4.783, 1.075, 9.369], [7.029, 8.424, 4.647], [9.638, 9.859, 5.323], [10.27, 5.917, 8.184], [9.806, 2.264, 1.023], [7.411, 10.104, 9.676], [9.174, 10.254, 0.917], [5.564, 0.832, 1.264], [7.477, 5.375, 9.334], [3.886, 6.595, 4.344], [1.63, 8.542, 3.166], [2.108, 6.081, 6.937], [2.028, 0.016, 8.764], [8.916, 7.735, 9.724], [5.806, 3.851, 8.702], [7.667, 5.389, 6.799], [0.639, 0.174, 6.868], [4.347, 3.275, 0.263], [6.949, 9.755, 2.349], [0.385, 3.141, 9.634], [8.54, 1.413, 5.946], [2.816, 6.673, 1.579], [1.733, 8.71, 5.675], [6.891, 3.236, 5.613], [4.426, 3.995, 5.04], [4.278, 9.417, 5.292], [0.066, 7.804, 0.651], [3.169, 8.484, 8.276], [10.557, 4.192, 2.553], [1.852, 4.305, 0.837], [9.883, 5.495, 10.731], [2.349, 9.093, 0.391], [6.284, 7.4, 8.377], [7.846, 7.374, 1.168], [1.944, 3.711, 5.131], [3.808, 10.297, 2.643], [5.425, 2.843, 3.01], [8.367, 3.161, 8.281], [9.805, 4.601, 5.559], [5.027, 9.656, 10.71], [10.127, 0.745, 9.309], [1.766, 6.437, 9.755], [0.079, 2.505, 4.215], [4.793, 5.205, 1.821], [4.441, 6.469, 10.007], [8.633, 8.003, 6.873], [10.55, 2.455, 6.837], [5.296, 8.016, 2.335], [9.291, 0.846, 3.381], [3.516, 1.216, 4.801], [4.578, 5.732, 7.18], [6.134, 0.582, 4.783], [0.362, 8.347, 8.436], [7.41, 4.448, 0.767], [1.304, 0.415, 4.35], [6.634, 9.786, 7.05], [1.426, 5.88, 4.326]], "Ta": [[3.197, 6.509, 8.456], [7.483, 8.747, 8.325], [0.675, 1.71, 8.329], [3.495, 5.191, 0.312], [3.171, 5.293, 5.461], [4.204, 2.752, 8.652], [1.557, 9.292, 7.513]]}}, "run_times": ["melt and quench on the learned potential PET-MAD-S 1.6 (with VASP's single points, to correct its pressure), 6 runs (101 to 102 atoms): 6,308 to 7,668 s each on 4 vCPUs (AMD EPYC).", "r²SCAN+rVV10 relaxation in VASP, 6 runs (101 to 102 atoms): 296 to 1,251 s each on 16 vCPUs (AMD EPYC, Intel Xeon).", "r²SCAN response to a field in VASP, 4 runs (101 to 102 atoms): 1,608 to 3,224 s each on 16 vCPUs (AMD EPYC).", "r²SCAN+rVV10 force constants in VASP, 4 runs (101 to 102 atoms): 556 to 885 s each on 16 vCPUs (AMD EPYC).", "r²SCAN+rVV10 elastic constants in VASP, 6 runs (101 to 102 atoms): 670 to 1,829 s each on 16 vCPUs (AMD EPYC, Intel Xeon).", "HSE06 levels in VASP, 4 runs (101 to 102 atoms): 201 to 316 s each on 16 vCPUs (AMD EPYC).", "r²SCAN optical spectrum in VASP, 4 runs (101 to 102 atoms): 441 to 820 s each on 16 vCPUs (AMD EPYC, Intel Xeon)."]}